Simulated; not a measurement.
{"material": "AlN with Ca on 4.17% of the cation sites and O on 4.17% of the anion sites, stress-free", "series": ["AlN with 2 X on cation sites and 2 O on anion sites, in a cell of 48 formula units, stress-free: the element X changes", "AlN with n Ca on cation sites and n O on anion sites, in a cell of 48 formula units, stress-free: the number n changes", "Wurtzites with 2 Ca on cation sites and 2 O on anion sites, in a cell of 48 formula units, stress-free: the host changes"], "method": "Plane-wave PAW DFT in our DFT code, with static nuclei, in a neutral periodic cell of 48 formula units, Al46Ca2N46O2. Structures were searched with the learned potential PET-MAD, which also proposed the steps, and relaxed on r²SCAN+rVV10's forces at the k-point (¼, ¼, ¼). Values in r²SCAN, PBEsol and LDA are each relaxed again in that functional, on its own lattice, and HSE06's are single points on the r²SCAN+rVV10 structures. Energies, gaps and charges are taken on four k-points that include Γ, after a search for lower electronic states, which also tries spin in the main method, and in the others if the gap is narrow. A gap is between the last filled and the first empty level there, a defect's included. The smooth cutoff is centred at 570 eV, or 510 eV in HSE06. The cell's size and c/a are free, and it keeps its hexagonal shape. The cations are in one fixed quasi-random arrangement. Coordinations are Hoppe's effective ones, with their weighted bond lengths. The dopants' and vacancies' sites aren't searched again in the reversed state, so it can differ in energy. Uniform reversal is a climbing elastic band on which the columns of atoms along c are held in step. The atoms are otherwise free. A barrier is its top over the starting state. That top wasn't tested for a second unstable direction, so a lower way may lie beside it. The polarisation is half the charge that a reversal moves along c, by Berry phases. Those phases, and the images' and the reversed state's energies, are at (¼, ¼, ¼). The steepest slope is the field along c at which the band's own path would run downhill throughout. Nothing is relaxed in a field, so it only estimates the intrinsic coercive field. Real films switch by nuclei and moving walls, at lower fields. The free path holds no atoms, and its barrier depends on the cell's size. It was searched with PET-MAD, on which its way between the saddles rests. The other methods have only the saddle that is highest in the main one.", "known_errors": ["The checks against measurements give mean differences, for r²SCAN+rVV10 unless another method is named. Our marks were set beforehand. A value's is in brackets, and changes between compositions or stresses have to be within 50% of their size, with 80% going the right way.", "The polarisation, against the remanent one of AlScN, AlBN, AlYN, AlGdN, GaScN and ZnMgO films: 7% off on 15 values (mark 10%); the changes are 37% off; 6 of 6 go the right way. This met our marks.", "The steepest slope of a uniform reversal's energy against its polarisation, in stress-free cells, against alloy films' coercive fields: 4.0 times as large on 9 values (mark 50%). This missed our marks. In clamped AlScN it's 6 times. Films switch by nuclei and moving walls.", "That slope's relative changes, against those of coercive fields: the changes are 39% off; 12 of 14 go the right way. This met our marks.", "Barriers have no measured values. Other dopants weren't checked, nor the effects of vacancies.", "VASP's r²SCAN+rVV10 differs by 1% on 6 barriers (of 228 meV per formula unit on average).", "In undoped crystals, on 24 barriers (of 409 meV per formula unit on average), the differences from the RPA are 3% for r²SCAN+rVV10, 4% for r²SCAN, 8% for PBEsol, 4% for LDA and 2% for HSE06.", "The free path is searched twice, the second time harder, and the lower sound one is kept. ", "Our DFT code warns that the Berry phases' mesh is coarse, but 2×2×4 k-points changed 7 polarisations by 0.2% at most.", "Another quasi-random arrangement of the dopants changed 12 uniform barriers by 4% on average, and 19 meV per formula unit at most."], "starting_state": {"r²SCAN+rVV10": {"a_A": 3.129, "c_A": 4.991, "c_over_a": 1.595, "mean_u": 0.3831, "least_and_most_buckling_of_a_column_A": [0.38, 0.64], "volume_per_cation_site_A3": 21.16, "by_element": {"Al": {"coordination": 4.0, "bond_A": 1.89, "bader_charge_e": 2.5}, "Ca": {"coordination": 4.0, "bond_A": 2.212, "bader_charge_e": 1.44}, "N": {"coordination": 3.9, "bond_A": 1.892, "bader_charge_e": -2.49}, "O": {"coordination": 3.4, "bond_A": 1.897, "bader_charge_e": -1.74}}}, "gap_eV": {"r²SCAN+rVV10": 4.32, "HSE06": 5.11}}, "uniform_reversal": {"by the layered hexagonal structure": {"motion": "Each buckled layer flattens, and buckles the other way.", "barrier_meV_per_formula_unit": {"r²SCAN+rVV10": 214.5, "r²SCAN": 223.5, "PBEsol": 180.4, "LDA": 178.4, "HSE06": 212.5}, "polarisation_uC_per_cm2": {"r²SCAN+rVV10": 129.2, "r²SCAN": 129.1, "PBEsol": 128.1, "LDA": 130.1}, "steepest_slope_as_a_field_there_and_back_MV_per_cm": {"r²SCAN+rVV10": [28.9, 29.1], "r²SCAN": [29.6, 30.2], "PBEsol": [24.8, 25.1], "LDA": [25.2, 25.6]}, "reversed_state's_energy_meV_per_formula_unit": {"r²SCAN+rVV10": 3.3, "r²SCAN": 3.2, "PBEsol": 2.9, "LDA": 3.0}, "r²SCAN+rVV10": {"anions'_mean_travel_against_the_cations_A": 1.166, "effective_charge_of_an_anion_over_that_travel_e": -2.93, "images": {"charge_switched_uC_per_cm2": [0.0, 8.5, 21.8, 41.7, 69.9, 105.5, 154.5, 181.1, 203.6, 224.3, 239.6, 250.4, 258.5], "energy_meV_per_formula_unit": [0.0, 17.3, 66.9, 135.0, 193.6, 213.0, 214.6, 204.9, 172.2, 116.2, 59.6, 19.6, 3.3], "largest_force_left_eV_per_A": 0.06}}, "top": {"r²SCAN+rVV10": {"a_A": 3.295, "c_A": 4.25, "c_over_a": 1.29, "mean_u": 0.5214, "least_and_most_buckling_of_a_column_A": [-0.1, -0.06], "volume_per_cation_site_A3": 19.98, "by_element": {"Al": {"coordination": 4.4, "bond_A": 1.934, "bader_charge_e": 2.52}, "Ca": {"coordination": 4.9, "bond_A": 2.198, "bader_charge_e": 1.41}, "N": {"coordination": 4.4, "bond_A": 1.939, "bader_charge_e": -2.51}, "O": {"coordination": 3.0, "bond_A": 1.878, "bader_charge_e": -1.73}}}, "gap_eV": {"r²SCAN+rVV10": 3.66, "HSE06": 4.39}}}}, "lowest_free_path_found": {"search": "PET-MAD relaxed 10 paths, towards 1 reversed state. The one that was kept, by its r²SCAN+rVV10 top, began as the route by the layered hexagonal structure, taken by single columns. It has 20 high summits in PET-MAD, of which r²SCAN+rVV10 refined 1.", "barrier_meV_per_formula_unit": {"r²SCAN+rVV10": 83.1, "r²SCAN": 79.4, "PBEsol": 81.3, "LDA": 84.8, "HSE06": 79.8}, "r²SCAN+rVV10": {"barrier_eV_per_cell": 3.99, "barrier_over_the_lowest_uniform_one": 0.39, "columns_at_the_top": {"under a fifth of the way": 7, "on their way": 1, "over four fifths of the way": 16}}, "top": {"r²SCAN+rVV10": {"a_A": 3.136, "c_A": 5.071, "c_over_a": 1.617, "mean_u": 0.5422, "least_and_most_buckling_of_a_column_A": [-0.67, 0.66], "volume_per_cation_site_A3": 21.59, "by_element": {"Al": {"coordination": 3.9, "bond_A": 1.885, "bader_charge_e": 2.5}, "Ca": {"coordination": 4.0, "bond_A": 2.217, "bader_charge_e": 1.45}, "N": {"coordination": 3.9, "bond_A": 1.888, "bader_charge_e": -2.49}, "O": {"coordination": 3.4, "bond_A": 1.896, "bader_charge_e": -1.74}}}, "gap_eV": {"r²SCAN+rVV10": 3.96, "HSE06": 4.74}}}, "changes": {"from": "AlN, stress-free", "the barrier to uniform reversal by the layered hexagonal structure, in meV per formula unit": {"r²SCAN+rVV10": -11.7, "r²SCAN": -11.3, "PBEsol": -14.1, "LDA": -15.7, "HSE06": -11.1, "methods_agree_on_the_sign": "yes"}, "the barrier on the lowest free path found, in meV per formula unit": {"r²SCAN+rVV10": -11.9, "r²SCAN": -12.0, "PBEsol": -11.2, "LDA": -11.2, "HSE06": -12.2, "methods_agree_on_the_sign": "yes"}, "the polarisation that reverses by the layered hexagonal structure, in μC/cm²": {"r²SCAN+rVV10": -5.8, "r²SCAN": -5.6, "PBEsol": -5.7, "LDA": -5.9, "methods_agree_on_the_sign": "yes"}}, "r²SCAN+rVV10_structure_at_the_top_by_the_layered_hexagonal_structure": {"cell_A": [[9.885, 0.0, 0.0], [0.0, 11.414, 0.0], [0.0, 0.0, 8.5]], "fractional_positions": {"Al": "0.9972 0.0030 0.9612; 0.1677 0.2528 0.9657; 0.0041 0.1671 0.2154; 0.1676 0.4194 0.2148; 0.9942 0.0007 0.4697; 0.1671 0.2566 0.4649; 0.0029 0.1683 0.7156; 0.1669 0.4187 0.7160; 0.0005 0.4989 0.9657; 0.1664 0.7451 0.9626; 0.0012 0.6670 0.2141; 0.1630 0.9149 0.1947; 0.9986 0.4991 0.4651; 0.1604 0.7434 0.4685; 0.9981 0.6646 0.7168; 0.1633 0.9141 0.7370; 0.3357 0.0022 0.9652; 0.5015 0.2499 0.9649; 0.3322 0.1701 0.2138; 0.5008 0.4123 0.2137; 0.5019 0.2533 0.4655; 0.3336 0.1717 0.7155; 0.5021 0.4161 0.7168; 0.3356 0.5003 0.9654; 0.4989 0.7509 0.9447; 0.3272 0.6675 0.2189; 0.4973 0.9212 0.2176; 0.3356 0.4990 0.4658; 0.5017 0.7487 0.4874; 0.3306 0.6645 0.7124; 0.5021 0.9199 0.7116; 0.6671 0.0004 0.9677; 0.8349 0.2478 0.9646; 0.6681 0.1673 0.2151; 0.8366 0.4107 0.2137; 0.6702 0.0001 0.4627; 0.8356 0.2481 0.4661; 0.6676 0.1666 0.7155; 0.8354 0.4139 0.7170; 0.6686 0.4961 0.9662; 0.8353 0.7520 0.9655; 0.8384 0.9203 0.2138; 0.6699 0.4952 0.4638; 0.8351 0.7520 0.4648; 0.6717 0.6628 0.7166; 0.8325 0.9177 0.7167", "Ca": "0.3219 0.9983 0.4666; 0.6594 0.6690 0.2167", "N": "0.0053 0.0018 0.2291; 0.1665 0.2537 0.2236; 0.0047 0.1662 0.4771; 0.1661 0.4213 0.4754; 0.0010 0.0015 0.7242; 0.1658 0.2537 0.7289; 0.0024 0.1667 0.9756; 0.1688 0.4195 0.9771; 0.9999 0.5004 0.2247; 0.1658 0.7518 0.2287; 0.9976 0.6632 0.4786; 0.0003 0.4993 0.7279; 0.1666 0.7477 0.7247; 0.0009 0.6652 0.9742; 0.1616 0.9130 0.9681; 0.3271 0.0007 0.2070; 0.5002 0.2475 0.2242; 0.3333 0.1874 0.4786; 0.5016 0.4183 0.4784; 0.3311 0.9995 0.7393; 0.5032 0.2500 0.7280; 0.3337 0.1700 0.9739; 0.4993 0.4162 0.9741; 0.3364 0.5018 0.2267; 0.3323 0.6675 0.4746; 0.5177 0.9088 0.4732; 0.3344 0.5006 0.7260; 0.4959 0.7506 0.7199; 0.3355 0.6678 0.9786; 0.5024 0.9134 0.9786; 0.6682 0.9997 0.2226; 0.8376 0.2455 0.2270; 0.6677 0.1665 0.4749; 0.8368 0.4133 0.4783; 0.6668 0.0012 0.7296; 0.8351 0.2473 0.7255; 0.6681 0.1669 0.9773; 0.8368 0.4133 0.9743; 0.6693 0.4788 0.2252; 0.8520 0.7608 0.2265; 0.6678 0.6638 0.4898; 0.8333 0.9188 0.4787; 0.6697 0.4954 0.7280; 0.8366 0.7522 0.7265; 0.6648 0.6674 0.9575; 0.8348 0.9193 0.9740", "O": "0.1362 0.9000 0.4861; 0.4709 0.7636 0.2340"}}, "run_times": ["one route's r²SCAN+rVV10 relaxations and elastic bands in our DFT code, with starts and steps from PET-MAD (96 atoms): 796 s on 8 vCPUs (Intel Xeon).", "a search for paths with PET-MAD, and its r²SCAN+rVV10 saddles in our DFT code, 2 runs (96 atoms): 1,841 to 8,337 s each on 16 vCPUs (Intel Xeon).", "r²SCAN+rVV10 single points in our DFT code, with a search for lower electronic states and Bader charges (96 atoms): 653 s on 8 vCPUs (Intel Xeon).", "the phases, bands and saddle relaxed again in r²SCAN, in our DFT code, with steps from PET-MAD (96 atoms): 554 s on 8 vCPUs (Intel Xeon).", "r²SCAN single points in our DFT code, with a search for lower electronic states (96 atoms): 245 s on 8 vCPUs (Intel Xeon).", "the phases, bands and saddle relaxed again in PBEsol, in our DFT code, with steps from PET-MAD (96 atoms): 532 s on 8 vCPUs (Intel Xeon).", "PBEsol single points in our DFT code, with a search for lower electronic states (96 atoms): 78 s on 8 vCPUs (Intel Xeon).", "the phases, bands and saddle relaxed again in LDA, in our DFT code, with steps from PET-MAD (96 atoms): 476 s on 8 vCPUs (Intel Xeon).", "LDA single points in our DFT code, with a search for lower electronic states (96 atoms): 109 s on 8 vCPUs (Intel Xeon).", "HSE06 single points in our DFT code, with a search for lower electronic states (96 atoms): 1,124 s on 16 vCPUs (AMD EPYC).", "r²SCAN+rVV10 single points in our DFT code, with a search for lower electronic states and Berry phases (96 atoms): 160 s on 8 vCPUs (AMD EPYC 9755).", "r²SCAN single points in our DFT code, with a search for lower electronic states and Berry phases (96 atoms): 309 s on 8 vCPUs (Intel Xeon).", "PBEsol single points in our DFT code, with a search for lower electronic states and Berry phases (96 atoms): 314 s on 8 vCPUs (Intel Xeon).", "LDA single points in our DFT code, with a search for lower electronic states and Berry phases (96 atoms): 195 s on 8 vCPUs (Intel Xeon)."]}